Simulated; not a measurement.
{"formula": "CsEuCr2O8", "space_group": "P-3m1", "property": "electric field gradients and quadrupole couplings", "method": {"name": "r²SCAN", "program": "dft", "known_error": "In our tests on 74 crystals, none a known magnet or with a U, 83 quadrupole couplings lay typically 10% from the measured ones, but small ones can be far off, and in four salts with nearly degenerate d orbitals Fe's Mössbauer splittings were mostly 1.6 to 3 times too large."}, "notes": ["The gradients are for atoms at rest. Vzz is the tensor's principal value of largest size. A coupling is the size of eQVzz/h, for the isotope's tabulated quadrupole moment Q (Stone, IAEA, INDC(NDS)-0833, 2021). A site's number counts its element's sites in the structure's order.", "Spin–orbit coupling is left out, which can move the gradients at and beside Eu. In our tests it moved some heavy elements' by next to nothing, and Bi's in Bi₂Se₃ by over half.", "The gradients are those of the magnetic state, whose order, uneven filling of the orbitals or slight distortion can give a site a gradient or an asymmetry that the structure's symmetry forbids. Where it makes a site's atoms differ, the largest is given. An NQR line leaves out the hyperfine field of that order, which would split it.", "The remaining notes are on the crystal's structure and ground state.", "r²SCAN puts Eu's filled 4f levels too high, which narrows the gap of a compound of divalent Eu or closes it, and its volume can be 5% too small. It also binds trivalent Eu too weakly, by about 0.6 eV for each Eu atom beyond its usual error, in our test against measurement.", "Beside the open 4f shell of trivalent Ce, Eu or Yb, the gap in r²SCAN usually opens at the 4f levels, and was 4 to 8 times too narrow in our tests on five oxides.", "r²SCAN can choose the wrong magnetic order, or give one to a crystal that really has none."], "caution": "The crystal's structure or ground state is in some doubt; see the notes after the results.", "values": {"sites": {"Cs": {"Vzz_1e21_V_per_m2": -3.17, "asymmetry": 0.0, "isotope": "133Cs", "quadrupole_coupling_size_MHz": 0.263, "highest_NQR_line_MHz": 0.056}, "Eu": {"Vzz_1e21_V_per_m2": null}, "Cr": {"Vzz_1e21_V_per_m2": -0.3, "asymmetry": 0.0, "isotope": "53Cr", "quadrupole_coupling_size_MHz": 1.11, "highest_NQR_line_MHz": 0.553}, "O1": {"Vzz_1e21_V_per_m2": 2.13, "asymmetry": 0.0, "Vzz_axis": "along c (towards a neighbouring Cr)", "isotope": "17O", "quadrupole_coupling_size_MHz": 1.32, "highest_NQR_line_MHz": 0.396}, "O2": {"Vzz_1e21_V_per_m2": 3.72, "asymmetry": 0.38, "Vzz_axis": "towards a neighbouring Cr", "isotope": "17O", "quadrupole_coupling_size_MHz": 2.3, "highest_NQR_line_MHz": 0.673}}}, "structure": {"cell": {"a": 5.829, "c": 8.259}, "sites": [["Cs", "1a", 0, 0, 0], ["Eu", "1b", 0, 0, 0.5], ["Cr", "2d", "1/3", "2/3", 0.2635], ["O", "2d", "1/3", "2/3", 0.0702], ["O", "6i", 0.1786, 0.8214, 0.3287]], "relaxed_in": "r²SCAN", "starting_structure": "a guess, made by putting other elements into another crystal's structure, and relaxing or resizing it with learned potentials"}, "ground_state": {"method": "r²SCAN", "program": "dft", "energy_above_hull_meV_per_atom": 0, "magnetic_order": "ferromagnetic", "kind_of_order_is_decided_in_this_method": false}, "notes_on_the_results": {"notes": ["In 10²¹ V/m², Vzz comes out as −7.92 (asymmetry 0.00) at Eu. That isn't given as a value, since the f shell isn't half full, and this calculation can't be relied on for which of its orbitals are filled.", "By Löwdin's projections, O1's p orbital along the axis of Vzz holds 1.48 electrons, and the two across it 1.56 each on average; O2's p orbital along the axis of Vzz holds 1.51 electrons, and the two across it 1.63 each on average. These counts move charge from anions to cations, so they compare only between sites with like neighbours, and to about 0.03 electron. In our tests an imbalance of under 0.2 electron followed the gradient poorly.", "The remaining notes are on the crystal's structure and ground state.", "Its Eu has a moment of about 6 μB, which marks it as trivalent, or nearly so. The real trivalent ion has no moment in its ground state, since its orbital moment, which is left out here, cancels its spin. r²SCAN also puts its one empty majority-spin 4f level at or just above the Fermi level, which closes any real gap or makes it far too narrow.", "The magnetic order is undecided, since the lowest states are too close to rank with confidence."]}, "run_times": {"this_property": ["r²SCAN single point with electric field gradients (12 atoms, 288 k-points, spin-polarised): 30 s on 16 vCPUs (Intel Xeon).", "r²SCAN single point (12 atoms, 288 k-points, spin-polarised): 24 s on 16 vCPUs (AMD EPYC).", "Together these used 14 vCPU-minutes."]}}